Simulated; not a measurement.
{"formula": "Hf2CuZn", "space_group": "Fm-3m", "property": "plasma frequency and Fermi velocity", "method": {"name": "r²SCAN", "program": "The DFT code and BoltzTraP2 26.3.1", "known_error": "In our tests on 28 metals, its plasma frequencies missed the measured ones by 13% in the median and were mostly too high, most of all in the magnets Fe and FeSn, at 1.7 and 2.6 times the measured."}, "notes": ["BoltzTraP2 interpolated the bands from 1661 irreducible k-points. The sums over the Fermi surface are at 300 K, without spin–orbit coupling. The plasma frequency is Drude's, unscreened. All electrons are taken to have one mean free path λ, which isn't calculated. Correlations that make electrons heavier are left out.", "These are the figures of the magnetic order that is given, and can change much with that order."], "caution": "The crystal's structure or ground state is in some doubt; see the notes after the results.", "structure": {"cell": {"a": 6.516}, "sites": [["Hf", "8c", 0.25, 0.25, 0.25], ["Cu", "4a", 0, 0, 0], ["Zn", "4b", 0.5, 0.5, 0.5]], "relaxed_in": "r²SCAN", "starting_structure": "a calculated one from the Alexandria database"}, "values": {"plasma_frequency_eV": 3.36, "rms_fermi_velocity_1e5_m_per_s": 3.15, "resistivity_times_mean_free_path_1e-16_ohm_m2": 16.0, "spin_polarisation_of_current_percent": -50}, "ground_state": {"method": "r²SCAN", "program": "dft", "energy_above_hull_meV_per_atom": 75, "magnetic_order": "ferromagnetic"}, "notes_on_the_results": {"notes": ["The mean plasma frequency is 1.68 eV for the majority spin and 2.92 eV for the minority spin, which add in squares. In these sums the two spins have 0.10 and 0.65 states per eV and atom, with root-mean-square velocities of 4.25 and 2.94 × 10⁵ m/s. With one relaxation time, the current's spin polarisation is 50%, in favour of the minority spin.", "The remaining notes are on the crystal's structure and ground state.", "DFT often gives a metal weak moments that the real one lacks, so this one's may not be real."]}, "run_times": {"this_property": ["r²SCAN single point with band energies, 2 runs (4 atoms, 3,456 k-points, spin-polarised): 21 s (bands at 45 k-points) and 24 s (bands at 104 k-points) on 4 vCPUs (AMD EPYC).", "r²SCAN single point with band energies, 8 runs (4 atoms, 3,456 k-points, spin-polarised): from 11 s (bands at 256 k-points) to 45 s (bands at 830 k-points) on 16 vCPUs, summing to 2.2 min.", "BoltzTraP2, band interpolation and Boltzmann transport, 5 runs (4 atoms, 8 bands): from 9 s (104 irreducible k-points) to 48 s (1,661 irreducible k-points) on 4 vCPUs (AMD EPYC), summing to 93 s.", "Together these used 45 vCPU-minutes."]}}